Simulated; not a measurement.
{"material": "Cmcm Nb₂B₃(010) on Pnma Ir₂Si(001)", "family": "joints between two conductors", "design": {"substrate": "Ir2Si", "film": "Nb2B3", "fit": 1}, "method": "One abrupt interface between two stoichiometric slabs in vacuum, at 0 K, with the film strained to the substrate. Each crystal was relaxed beforehand in r²SCAN+rVV10 in VASP. The learned potential PET-MAD ranked its faces and endings, and with D3 chose the arrangement, and but for a ferromagnet set the film's thinning and inner displacements and each slab's far face, which DFT holds as they are. r²SCAN+rVV10 in our DFT code (PAW, 480 eV, dipole correction) relaxed up to 6 Å on each side of the interface, and the same atoms of each slab alone, for up to three pairs of endings. The values are those of the pair with the highest work of separation less what its two cuts cost in the potential.", "check_against_measurements": {"summary": "The works were compared with published values for 30 pairs. The 6 pairs of solid elements, whose values rest on estimated surface energies, were 0.27 J/m² off (root mean square), but the 24 of a metal on a carbide, nitride or boride, mostly measured as liquid drops and then raised by 28% (the median by which the solid metals' calculated surface energies exceed their liquids' measured surface tensions), were 1.3 J/m² too high on average, and their differences hardly beat predicting none (1.15 against 1.26 J/m²). The work functions of 41 faces, nearly all of elements, were 0.31 eV off, and 0.11 eV too low on average. Works between other compounds, and the distance, are unchecked. About a fifth of the library was added after this comparison: most of its magnets, ordered alloys and semimetals, every crystal of over 24 atoms, and those with Pr, Nd or a noble gas.", "properties": {"work of separation": {"bar": "missed, with an error in a change of 1.18 J/m², against a bar of 0.45 and 1.44 for predicting no change", "least_change_taken_as_resolved": "1.45 J/m²"}, "contact potential": {"bar": "missed, with an error in a change of 0.41 eV, against a bar of 0.30 and 0.82 for predicting no change", "least_change_taken_as_resolved": "0.45 eV"}}}, "warnings": ["Nothing tests whether the two crystals would react, or whether this interface could be grown. Other faces, endings or oxygen contents can give very different values."], "substrate": {"formula": "Ir2Si", "space_group": "Pnma", "lattice_lengths_A": [5.265, 3.976, 7.646], "face": "(001)", "cells_in_the_ending": 1, "outer_planes_before_relaxing": "IrSi, Ir at 1.0 Å, Ir at 1.7 Å, IrSi at 2.6 Å", "bare_work_function_eV": 5.11}, "film": {"formula": "Nb2B3", "space_group": "Cmcm", "lattice_lengths_A": [3.302, 19.476, 3.123], "face": "(010)", "cells_in_the_ending": 1, "outer_planes_before_relaxing": "Nb, B at 0.7 Å, B at 1.7 Å, Nb at 2.6 Å", "bare_work_function_eV": 4.1}, "fit": "6 cells of Nb₂B₃(010) on 3 of Ir₂Si(001), with [100] along [1-10], in 62.8 Å² and 192 atoms; the film is strained by +4.1% and −2.5% in the plane and −0.2% along its normal", "values": {"work_of_separation_J_per_m2": 4.84, "shortest_distance_across_A": 2.26, "contact_potential_eV": -1.02}, "standard_errors": {}, "definitions": {"work_of_separation_J_per_m2": "The energy to part the interface into two relaxed slabs, with the film still strained.", "shortest_distance_across_A": "The shortest distance between an atom of the substrate and one of the film.", "contact_potential_eV": "The film's work function less the substrate's, on the bare faces that join."}, "search": ["the learned potential PET-MAD, with D3's dispersion, relaxed 32 placings, and has a work of separation of 5.20 J/m² for this one", "Ir₂Si ends, before relaxing and in one cell of its face, in IrSi, Ir at 1.0 Å, Ir at 1.7 Å, IrSi at 2.6 Å", "Nb₂B₃ ends, before relaxing and in one cell of its face, in Nb, B at 0.7 Å, B at 1.7 Å, Nb at 2.6 Å"], "other_endings": [], "bonding": "shortest distance across 2.26 Å (B–Ir, the film's atom first); contacts within 1.17 times their covalent radii and 0.7 Å of both atoms' shortest: B–Ir 4.8 per nm² at 2.26–2.39 Å, Nb–Si 6.4 per nm² at 2.54–3.08 Å, Nb–Ir 23.9 per nm² at 2.60–3.05 Å", "structure": {"cell_A": [[3.976, 5.265, 0.0], [-7.953, 5.265, 0.0], [0.0, 0.0, 48.0]], "symbols": "Ir Si Ir Ir Si Ir Ir Si Ir Ir Si Ir Ir Si Ir Ir Si Ir Ir Si Ir Ir Si Ir Ir Si Ir Ir Si Ir Ir Si Ir Ir Si Ir Ir Si Ir Ir Si Ir Ir Si Ir Ir Si Ir Ir Si Ir Ir Si Ir Ir Si Ir Ir Si Ir Ir Si Ir Ir Si Ir Ir Si Ir Ir Si Ir Nb B B Nb B B Nb B B Nb Nb B B Nb B B Nb B B Nb Nb B B Nb B B Nb B B Nb Nb B B Nb B B Nb B B Nb Nb B B Nb B B Nb B B Nb Nb B B Nb B B Nb B B Nb Nb B B Nb B B Nb B B Nb Nb B B Nb B B Nb B B Nb Nb B B Nb B B Nb B B Nb Nb B B Nb B B Nb B B Nb Nb B B Nb B B Nb B B Nb Nb B B Nb B B Nb B B Nb", "substrate_atoms": 72, "positions_from_the_learned_potential_A": [[-2.98, 6.91, 7.4], [-2.98, 9.32, 7.55], [-0.99, 5.34, 8.16], [-0.99, 8.05, 8.89], [-2.98, 6.83, 9.74], [-2.98, 9.66, 9.97], [-0.99, 6.11, 11.01], [-4.97, 3.7, 11.24], [-2.98, 7.76, 12.03], [-6.96, 5.14, 12.75], [-0.99, 6.35, 13.51], [-4.97, 3.48, 13.72], [-2.98, 7.05, 14.85], [-2.98, 9.45, 15.05], [-0.99, 5.39, 15.82], [-0.99, 8.03, 16.48], [-3.01, 6.81, 17.36], [-2.98, 9.68, 17.55], [-1.03, 6.2, 18.54], [-5.0, 3.61, 18.7], [-2.99, 7.77, 19.76], [-7.17, 5.22, 20.36], [-1.07, 7.02, 21.0], [-4.72, 4.2, 20.97], [1.0, 1.65, 7.4], [1.0, 4.06, 7.55], [-4.97, 5.34, 8.16], [-4.97, 8.05, 8.89], [0.99, 1.56, 9.74], [1.0, 4.4, 9.97], [-4.97, 6.11, 11.01], [-4.97, 8.96, 11.24], [1.0, 2.5, 12.03], [0.99, 5.14, 12.75], [-4.97, 6.35, 13.51], [-4.97, 8.74, 13.72], [0.99, 1.79, 14.85], [0.99, 4.18, 15.05], [-4.97, 5.39, 15.82], [-4.95, 8.02, 16.59], [1.05, 1.6, 17.35], [0.98, 4.42, 17.53], [-4.98, 6.06, 18.68], [-5.01, 9.03, 18.89], [0.96, 2.63, 19.72], [0.54, 5.14, 21.46], [-5.35, 6.56, 20.94], [-4.81, 8.78, 21.55], [1.0, 6.91, 7.4], [-2.98, 4.06, 7.55], [2.99, 5.34, 8.16], [-0.99, 2.78, 8.89], [0.99, 6.83, 9.74], [-2.98, 4.4, 9.97], [-0.99, 0.85, 11.01], [-0.99, 3.7, 11.24], [-2.98, 2.5, 12.03], [-2.98, 5.14, 12.75], [-0.99, 1.08, 13.51], [-0.99, 3.48, 13.72], [0.99, 7.05, 14.85], [-2.98, 4.18, 15.05], [2.98, 5.39, 15.82], [-1.0, 2.79, 16.52], [0.99, 6.85, 17.33], [-2.97, 4.38, 17.59], [-0.95, 0.9, 18.46], [-0.99, 3.81, 19.0], [-2.99, 2.42, 19.75], [-2.33, 5.1, 20.65], [2.55, 6.06, 20.7], [-1.06, 2.93, 21.66], [-3.87, 4.47, 40.6], [-4.2, 6.66, 39.9], [-2.88, 5.79, 38.96], [-5.2, 5.35, 38.05], [-2.88, 5.79, 37.17], [-4.2, 6.67, 36.28], [-3.87, 4.47, 35.4], [-4.2, 6.67, 34.5], [-2.87, 5.79, 33.53], [-5.2, 5.35, 32.8], [-2.88, 5.79, 30.96], [-5.2, 5.35, 30.23], [-3.87, 4.47, 29.27], [-4.2, 6.67, 28.36], [-3.87, 4.47, 27.49], [-5.2, 5.34, 26.6], [-0.89, 8.43, 25.7], [-5.2, 5.32, 24.79], [-3.88, 4.46, 23.97], [-2.32, 9.3, 23.02], [-1.88, 7.1, 40.6], [-2.21, 9.3, 39.9], [-0.89, 8.42, 38.96], [-3.21, 7.98, 38.05], [-0.89, 8.42, 37.17], [-2.21, 9.3, 36.28], [-1.88, 7.11, 35.4], [-2.21, 9.3, 34.5], [-0.89, 8.42, 33.53], [-3.21, 7.98, 32.8], [-0.89, 8.42, 30.96], [-3.21, 7.98, 30.23], [-1.88, 7.1, 29.27], [-2.21, 9.3, 28.36], [-1.87, 7.11, 27.49], [-3.21, 7.99, 26.6], [-2.88, 5.8, 25.74], [-3.21, 7.99, 24.8], [-1.87, 7.15, 23.93], [-4.09, 6.59, 23.13], [-6.52, 6.23, 40.6], [1.1, 3.15, 39.9], [-5.53, 7.54, 38.96], [0.11, 1.84, 38.05], [-5.53, 7.54, 37.17], [1.1, 3.16, 36.28], [-6.52, 6.23, 35.4], [1.1, 3.16, 34.5], [-5.53, 7.54, 33.53], [0.11, 1.84, 32.8], [-5.53, 7.54, 30.96], [0.11, 1.84, 30.23], [-6.52, 6.23, 29.27], [1.1, 3.16, 28.36], [-6.52, 6.22, 27.48], [0.1, 1.84, 26.6], [-3.55, 10.16, 25.7], [0.11, 1.83, 24.83], [-6.51, 6.19, 23.95], [3.15, 5.79, 23.13], [-4.53, 8.86, 40.6], [3.09, 5.79, 39.9], [-3.54, 10.17, 38.96], [2.09, 4.47, 38.05], [-3.54, 10.18, 37.17], [3.09, 5.79, 36.28], [-4.53, 8.86, 35.4], [3.09, 5.79, 34.5], [-3.54, 10.18, 33.53], [2.09, 4.47, 32.8], [-3.54, 10.18, 30.96], [2.09, 4.47, 30.23], [-4.53, 8.86, 29.27], [3.09, 5.79, 28.36], [-4.54, 8.86, 27.49], [2.09, 4.47, 26.59], [-5.51, 7.54, 25.7], [2.08, 4.46, 24.78], [-4.55, 8.82, 23.85], [1.1, 3.08, 23.13], [-1.22, 2.72, 40.6], [-1.55, 4.91, 39.9], [-0.23, 4.03, 38.96], [-2.54, 3.6, 38.05], [-0.23, 4.03, 37.17], [-1.55, 4.91, 36.28], [-1.22, 2.72, 35.4], [-1.55, 4.91, 34.5], [-0.22, 4.03, 33.53], [-2.54, 3.59, 32.8], [-0.22, 4.03, 30.96], [-2.54, 3.59, 30.23], [-1.22, 2.72, 29.27], [-1.55, 4.91, 28.36], [-1.22, 2.72, 27.49], [-2.54, 3.59, 26.61], [1.75, 6.67, 25.69], [-2.55, 3.6, 24.82], [-1.22, 2.74, 23.88], [-3.49, 2.35, 23.03], [0.77, 5.35, 40.6], [0.44, 7.54, 39.9], [1.76, 6.66, 38.96], [-0.56, 6.23, 38.05], [1.76, 6.67, 37.17], [0.44, 7.54, 36.28], [0.77, 5.35, 35.4], [0.44, 7.54, 34.5], [1.76, 6.67, 33.53], [-0.56, 6.23, 32.8], [1.76, 6.67, 30.96], [-0.56, 6.23, 30.23], [0.77, 5.35, 29.27], [0.44, 7.54, 28.36], [0.77, 5.35, 27.48], [-0.55, 6.23, 26.59], [-0.21, 4.05, 25.69], [-0.52, 6.27, 24.77], [0.77, 5.35, 23.81], [-1.63, 4.99, 23.18]], "relaxed_positions_A": [[-2.98, 6.91, 7.4], [-2.98, 9.32, 7.55], [-0.99, 5.34, 8.16], [-0.99, 8.05, 8.89], [-2.98, 6.83, 9.74], [-2.98, 9.66, 9.97], [-0.99, 6.11, 11.01], [-4.97, 3.7, 11.24], [-2.98, 7.76, 12.03], [-6.96, 5.14, 12.75], [-0.99, 6.35, 13.51], [-4.97, 3.48, 13.72], [-2.98, 7.05, 14.85], [-2.98, 9.45, 15.05], [-0.99, 5.39, 15.82], [-0.98, 8.02, 16.5], [-2.99, 6.81, 17.37], [-2.98, 9.66, 17.54], [-1.02, 6.17, 18.58], [-4.99, 3.6, 18.71], [-3.0, 7.75, 19.74], [-7.18, 5.2, 20.38], [-1.03, 7.04, 20.99], [-4.71, 4.18, 20.97], [1.0, 1.65, 7.4], [1.0, 4.06, 7.55], [-4.97, 5.34, 8.16], [-4.97, 8.05, 8.89], [0.99, 1.56, 9.74], [1.0, 4.4, 9.97], [-4.97, 6.11, 11.01], [-4.97, 8.96, 11.24], [1.0, 2.5, 12.03], [0.99, 5.14, 12.75], [-4.97, 6.35, 13.51], [-4.97, 8.74, 13.72], [0.99, 1.79, 14.85], [0.99, 4.18, 15.05], [-4.97, 5.39, 15.82], [-4.95, 8.01, 16.61], [1.05, 1.57, 17.33], [0.98, 4.41, 17.54], [-4.98, 6.04, 18.7], [-5.03, 9.01, 18.93], [0.95, 2.57, 19.68], [0.55, 5.23, 21.49], [-5.36, 6.56, 20.95], [-4.85, 8.77, 21.53], [1.0, 6.91, 7.4], [-2.98, 4.06, 7.55], [2.99, 5.34, 8.16], [-0.99, 2.78, 8.89], [0.99, 6.83, 9.74], [-2.98, 4.4, 9.97], [-0.99, 0.85, 11.01], [-0.99, 3.7, 11.24], [-2.98, 2.5, 12.03], [-2.98, 5.14, 12.75], [-0.99, 1.08, 13.51], [-0.99, 3.48, 13.72], [0.99, 7.05, 14.85], [-2.98, 4.18, 15.05], [2.98, 5.39, 15.82], [-1.0, 2.78, 16.55], [0.99, 6.82, 17.34], [-2.97, 4.4, 17.55], [-0.93, 0.87, 18.47], [-1.0, 3.8, 18.99], [-2.96, 2.42, 19.71], [-2.34, 5.12, 20.71], [2.55, 6.1, 20.72], [-1.05, 2.95, 21.68], [-3.87, 4.49, 40.67], [-4.2, 6.68, 39.97], [-2.87, 5.81, 39.03], [-5.19, 5.37, 38.12], [-2.87, 5.81, 37.24], [-4.2, 6.69, 36.35], [-3.86, 4.49, 35.47], [-4.2, 6.69, 34.57], [-2.87, 5.81, 33.6], [-5.19, 5.37, 32.87], [-2.87, 5.81, 31.03], [-5.19, 5.37, 30.3], [-3.87, 4.49, 29.34], [-4.2, 6.69, 28.43], [-3.87, 4.49, 27.55], [-5.2, 5.37, 26.66], [-0.88, 8.45, 25.77], [-5.2, 5.35, 24.83], [-3.87, 4.49, 24.0], [-2.3, 9.33, 23.07], [-1.88, 7.12, 40.67], [-2.21, 9.32, 39.97], [-0.88, 8.44, 39.03], [-3.2, 8.0, 38.12], [-0.88, 8.44, 37.24], [-2.21, 9.32, 36.35], [-1.88, 7.13, 35.47], [-2.21, 9.32, 34.57], [-0.88, 8.44, 33.6], [-3.2, 8.0, 32.87], [-0.88, 8.44, 31.03], [-3.2, 8.0, 30.3], [-1.88, 7.13, 29.34], [-2.21, 9.32, 28.43], [-1.87, 7.13, 27.55], [-3.2, 8.01, 26.66], [-2.86, 5.82, 25.8], [-3.21, 8.01, 24.85], [-1.88, 7.18, 23.97], [-4.1, 6.62, 23.17], [-6.52, 6.25, 40.67], [1.1, 3.17, 39.97], [-5.52, 7.56, 39.03], [0.11, 1.86, 38.12], [-5.52, 7.56, 37.24], [1.1, 3.18, 36.35], [-6.52, 6.25, 35.47], [1.11, 3.18, 34.57], [-5.52, 7.56, 33.6], [0.11, 1.86, 32.87], [-5.52, 7.56, 31.03], [0.11, 1.86, 30.3], [-6.52, 6.25, 29.34], [1.11, 3.18, 28.43], [-6.52, 6.24, 27.54], [0.11, 1.86, 26.66], [-3.56, 10.18, 25.77], [0.11, 1.86, 24.87], [-6.51, 6.21, 23.97], [3.16, 5.81, 23.17], [-4.53, 8.88, 40.67], [3.09, 5.81, 39.97], [-3.54, 10.2, 39.03], [2.1, 4.49, 38.12], [-3.54, 10.2, 37.24], [3.09, 5.81, 36.35], [-4.53, 8.88, 35.47], [3.09, 5.81, 34.57], [-3.53, 10.2, 33.6], [2.1, 4.49, 32.87], [-3.53, 10.2, 31.03], [2.1, 4.49, 30.3], [-4.53, 8.88, 29.34], [3.09, 5.81, 28.43], [-4.53, 8.88, 27.55], [2.1, 4.49, 26.65], [-5.52, 7.56, 25.75], [2.09, 4.49, 24.82], [-4.53, 8.84, 23.9], [1.1, 3.11, 23.17], [-1.22, 2.74, 40.67], [-1.55, 4.93, 39.97], [-0.22, 4.05, 39.03], [-2.54, 3.62, 38.12], [-0.22, 4.05, 37.24], [-1.55, 4.93, 36.35], [-1.21, 2.74, 35.47], [-1.55, 4.93, 34.57], [-0.22, 4.05, 33.6], [-2.54, 3.62, 32.87], [-0.22, 4.05, 31.03], [-2.54, 3.62, 30.3], [-1.22, 2.74, 29.34], [-1.54, 4.93, 28.43], [-1.21, 2.74, 27.54], [-2.54, 3.61, 26.67], [1.76, 6.69, 25.76], [-2.54, 3.62, 24.87], [-1.23, 2.76, 23.92], [-3.51, 2.38, 23.11], [0.77, 5.37, 40.67], [0.44, 7.56, 39.97], [1.77, 6.69, 39.03], [-0.55, 6.25, 38.12], [1.77, 6.69, 37.24], [0.44, 7.56, 36.35], [0.77, 5.37, 35.47], [0.44, 7.56, 34.57], [1.77, 6.69, 33.6], [-0.55, 6.25, 32.87], [1.77, 6.69, 31.03], [-0.55, 6.25, 30.3], [0.77, 5.37, 29.34], [0.44, 7.57, 28.43], [0.78, 5.37, 27.54], [-0.54, 6.26, 26.65], [-0.21, 4.06, 25.76], [-0.51, 6.28, 24.82], [0.76, 5.38, 23.86], [-1.65, 5.01, 23.22]], "largest_force_eV_per_A": 0.066}, "run_times": ["structure search with the learned potential PET-MAD and D3 (192 atoms): 200 s on 16 vCPUs (Intel Xeon).", "r²SCAN+rVV10 relaxation of a slab in our DFT code, 2 runs (72 to 192 atoms): 107 to 775 s each on 16 vCPUs (AMD EPYC).", "r²SCAN+rVV10 single point of a slab in our DFT code (192 atoms): 323 s on 60 vCPUs (AMD EPYC).", "r²SCAN+rVV10 single point of a slab in our DFT code (72 atoms): 93 s on 16 vCPUs (AMD EPYC).", "r²SCAN+rVV10 relaxation of a slab in our DFT code (120 atoms): 276 s on 16 vCPUs (AMD EPYC).", "r²SCAN+rVV10 single point of a slab in our DFT code (120 atoms): 347 s on 16 vCPUs (AMD EPYC)."]}